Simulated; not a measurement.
{"formula": "PbTiO3", "space_group": "P2_1/m", "property": "large polarons", "method": {"name": "r²SCAN, by Fröhlich's model and Feynman's solution of it, from the band masses, the Born charges and the vibrations at Γ", "program": "dft", "known_error": "In our tests on six simple semiconductors and halides, the electrons' coupling lay within 20% of the value that follows from measurements in five (listed by Devreese, arXiv:cond-mat/0004497) and was half of it in CuCl (whose measured phonon we took from memory), and holes, edges of d or f bands and compounds of Pb, Bi or Po weren't tested."}, "notes": ["Spin–orbit coupling is left out. Where an edge is made of the levels of Pb, other than s levels, it can change that carrier's mass severalfold, and the other values change with the mass.", "Masses are in electron masses, at the polar phonons' energy from each band edge, and α is the Fröhlich coupling. The model leaves out short-range forces, which can trap a carrier whatever its α.", "Here k is in the reciprocal vectors of the cell that is given.", "The remaining notes are on the crystal's structure and ground state.", "In a wide-gap oxide of Ti, V, Nb, Ta, Mo or W, the gap in r²SCAN is typically 0 to 15% below the measured edge of absorption, by our tests.", "With spin–orbit coupling a gap in r²SCAN is usually too narrow, so it needn't be nearer the real one than the gap without."], "caution": "The crystal's structure or ground state is in some doubt; see the notes after the results.", "structure": {"cell": {"a": 6.2, "b": 3.839, "c": 6.677, "beta": 106.03}, "sites": [["Pb", "2e", 0.0757, 0.25, 0.2832], ["Ti", "2e", 0.4552, 0.25, 0.8094], ["O", "2e", 0.1678, 0.25, 0.6315], ["O", "2e", 0.5461, 0.25, 0.1196], ["O", "2e", 0.6721, 0.25, 0.687]], "relaxed_in": "r²SCAN", "starting_structure": "a calculated one from the Alexandria database"}, "values": {"electron_frohlich_coupling": 3.88, "electron_polaron_binding_meV": 212, "electron_polaron_mass_m_e": 5.4, "hole_frohlich_coupling": 4.36, "hole_polaron_binding_meV": 245, "hole_polaron_mass_m_e": 7.9, "mean_longitudinal_polar_phonon_meV": 52}, "ground_state": {"method": "r²SCAN", "program": "dft", "energy_above_hull_meV_per_atom": 19, "magnetic_order": "none"}, "notes_on_the_results": {"notes": ["ε∞ is 5.02 and ε₀ is 25.7, and 1/ε∞ − 1/ε₀, as a mean over directions, is 0.156. The longitudinal polar modes that screen most lie between 12 and 103 meV. One mean stands for them only roughly.", "Electrons, at the zone-boundary point k = (0.5, 0, 0): the conductivity mass is 1.8, and α uses ⟨√m⟩² = 2.1. Summed over the polar modes, α is 3.88, and with a mean phonon of 52 meV the length √(ħ/2mω) is 5.9 Å. The polaron is bound by 212 meV, and its mass is 5.4. With the band's anisotropy, the coupling adds to the polaron's mass, to first order, as α = 4.80 would in a round band. By direction and band, the masses run from about 0.92 to 5.3 or more, so one mass stands for them only roughly. So heavy a carrier, with so short a length, may really be a small polaron, which this model doesn't describe. Another valley at a point near k = (0, 0.34, 0.49), 0.07 eV further from the gap, is left out.", "Holes, at the zone-boundary point k = (0.5, 0, 0): the conductivity mass is 2.5, and α uses ⟨√m⟩² = 2.6. Summed over the polar modes, α is 4.36, and with a mean phonon of 53 meV the length √(ħ/2mω) is 5.2 Å. The polaron is bound by 245 meV, and its mass is 7.9. By direction and band, the masses run from about 1.4 to 4.4 or more, so one mass stands for them only roughly. So heavy a carrier, with so short a length, may really be a small polaron, which this model doesn't describe. Another valley at a point near k = (0.01, 0.48, −0.05), 0.13 eV further from the gap, is left out.", "Each band within 0.12 eV of an edge is calculated out to 0.4 Å⁻¹ from it, and interpolated smoothly between the calculated directions. The conductivity mass is from the carriers' mean squared speed in those bands, by Boltzmann's weights. Their kT is set to two fifths of the phonons' energy, so that a parabolic band's current would be carried at that energy.", "For the coupling and the range of masses, a band is taken as a parabola in each direction, which understates α and the polaron's mass where it flattens further out. Where it doesn't reach the phonons' energy, the parabola is fitted where it comes nearest to that, and is rough. In the coupling, a split-off band counts by its Boltzmann factor at 300 K, or is left out if it's over 0.04 eV away and flat in some direction. A polaron's mass is the conductivity mass times the factor that Feynman's whole solution gives for the ellipsoid that best fits its band.", "The remaining notes are on the crystal's structure and ground state.", "The crystal lies 19 meV per atom above another structure of this formula, a measured one (COD 2107521) in space group P4mm."]}, "run_times": {"this_property": ["r²SCAN DFPT Γ-point phonons, permittivity and Born charges with their ground state (10 atoms, 60 k-points, further k-points of its own for the field's response): 22 s on 16 vCPUs (AMD EPYC).", "r²SCAN DFPT Γ-point phonons with their ground state (10 atoms, 240 k-points): 39 s on 16 vCPUs (AMD EPYC).", "r²SCAN single point with band energies, 7 runs (10 atoms, 60 k-points): from 6 s (bands at 15 k-points) to 15 s (bands at 105 k-points) on 4 vCPUs (AMD EPYC), summing to 66 s.", "Together these used 21 vCPU-minutes."]}}